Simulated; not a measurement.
{"formula": "LaAu4Al8Si", "space_group": "I4/mmm", "property": "Mössbauer parameters", "of": {"nucleus": "197Au"}, "method": {"name": "r²SCAN", "program": "dft", "known_error": "Those of linear gold(I) were 11 to 38% too small, and those of square-planar gold(III) up to 1.9 mm/s off, most of all where the measured one is near zero."}, "notes": ["Spin–orbit coupling is left out, which can move the gradients at and beside Au. In our tests it moved some heavy elements' by next to nothing, and Bi's in Bi₂Se₃ by over half.", "The line was fitted to shifts from −1.47 to +2.45 mm/s, so one outside that range may be further off."], "caution": "Some of these results are doubtful; see the notes after them.", "values": {"sites": {"Au1": {"isomer_shift_mm_per_s": null, "quadrupole_splitting_mm_per_s": -0.48, "Vzz_1e21_V_per_m2": -4.49, "asymmetry": 0, "Vzz_axis": "along c"}, "Au2": {"isomer_shift_mm_per_s": null, "quadrupole_splitting_mm_per_s": -0.58, "Vzz_1e21_V_per_m2": -5.47, "asymmetry": 0, "Vzz_axis": "along c"}, "Au3": {"isomer_shift_mm_per_s": null, "quadrupole_splitting_mm_per_s": -0.32, "Vzz_1e21_V_per_m2": -3.02, "asymmetry": 0, "Vzz_axis": "along c (towards a neighbouring Si)"}, "Au4": {"isomer_shift_mm_per_s": null, "quadrupole_splitting_mm_per_s": 0.84, "Vzz_1e21_V_per_m2": 7.86, "asymmetry": 0.12, "Vzz_axis": "along c"}}}, "structure": {"cell": {"a": 6.064, "c": 28.498}, "sites": [["La", "4d", 0, 0.5, 0.25], ["Au", "2a", 0, 0, 0], ["Au", "2b", 0, 0, 0.5], ["Au", "4e", 0, 0, 0.2059], ["Au", "8g", 0, 0.5, 0.1046], ["Al", "16m", 0.2495, 0.2495, 0.3447], ["Al", "16m", 0.2495, 0.2495, 0.4477], ["Si", "4e", 0, 0, 0.2931]], "relaxed_in": "r²SCAN", "starting_structure": "a guess, made by putting other elements into another crystal's structure, and relaxing or resizing it with learned potentials"}, "ground_state": {"method": "r²SCAN", "program": "dft", "energy_above_hull_meV_per_atom": 0, "magnetic_order": "none"}, "notes_on_the_results": {"notes": ["The parameters are for atoms at rest. Velocities are for the γ ray of 77.3 keV. The splitting has the sign of eQVzz, for the ground level's tabulated quadrupole moment Q of +547 mb (Stone, IAEA, INDC(NDS)-0833, 2021). A site's number counts its element's sites in the structure's order.", "At Au1 the isomer shift comes out as +5.53 mm/s.", "At Au1, a coarser mesh of k-points changes the quadrupole splitting by 0.03 mm/s.", "At Au2 the isomer shift comes out as +5.51 mm/s.", "At Au2, a coarser mesh of k-points changes the quadrupole splitting by 0.06 mm/s.", "At Au3 the isomer shift comes out as +5.02 mm/s.", "At Au3, a coarser mesh of k-points changes the quadrupole splitting by 0.07 mm/s.", "At Au4 the isomer shift comes out as +5.56 mm/s.", "At Au4, a coarser mesh of k-points changes the quadrupole splitting by 0.16 mm/s.", "By Löwdin's projections in the DFT code, Au1's d orbitals hold 9.49 electrons, and dxy + dx²−y² − (dxz + dyz)/2 − dz² is 0.00, with z along the axis of Vzz; Au2's d orbitals hold 9.48 electrons, and dxy + dx²−y² − (dxz + dyz)/2 − dz² is 0.00, with z along the axis of Vzz; Au4's d orbitals hold 9.49 electrons, and dxy + dx²−y² − (dxz + dyz)/2 − dz² is −0.01, with z along the axis of Vzz. These counts move charge from anions to cations, so they compare only between sites with like neighbours, and to about 0.03 electron. A positive imbalance makes Vzz more positive, but uneven p orbitals, which aren't counted, often outweigh it.", "The isomer shift is against a source in Pt, from the density at the nucleus by a straight line that is fitted to the measured shifts of 12 sites. It misses those by nearly a fifth of their range, so the shift isn't given as a value."]}, "run_times": {"this_property": ["r²SCAN single point with electric field gradients (28 atoms, 243 k-points): 98 s on 4 vCPUs (Intel Xeon).", "r²SCAN single point with electric field gradients on a coarser k-mesh as a check (28 atoms, 100 k-points): 2.4 min on 4 vCPUs (Intel Xeon).", "r²SCAN single point (28 atoms, 243 k-points): 11 s on 16 vCPUs (AMD EPYC).", "Together these used 19 vCPU-minutes."]}}